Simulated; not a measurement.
{"formula": "C14H12N2O4SZn", "space_group": "P-1", "property": "effective masses", "method": {"name": "r²SCAN+rVV10 without spin–orbit coupling or phonons, as the bare bands' conductivity masses, averaged over each edge's carriers at 300 K", "program": "The DFT code and BoltzTraP2 26.3.1"}, "notes": ["A carrier's mass is the harmonic mean over directions.", "The distance to the next band is the least at one k-point, among the states within 0.1 eV of the edge.", "A density-of-states mass gives the effective density of states at 300 K, and can lie under the conductivity mass where a band isn't parabolic.", "Values are capped at 50 mₑ. A heavier mass is only rough, and the interpolation's noise can make it far too light.", "Coordinates of k are in the reciprocal axes of the conventional cell.", "The remaining notes are on the crystal's structure and ground state.", "In a crystal of molecules, the gap in r²SCAN+rVV10 was typically 35 to 45% narrower than by G₀W₀ in our tests."], "structure": {"cell": {"a": 8.391, "b": 8.63, "c": 10.336, "alpha": 114.26, "beta": 103.21, "gamma": 97.52}, "sites": [["N", "2i", 0.0334, 0.24, 0.3646], ["N", "2i", 0.2438, 0.4545, 0.312], ["H", "2i", 0.0374, 0.3326, 0.7641], ["H", "2i", 0.1255, 0.0994, 0.8162], ["H", "2i", 0.1675, 0.9202, 0.4543], ["H", "2i", 0.1902, 0.5107, 0.0616], ["H", "2i", 0.2777, 0.9781, 0.822], ["H", "2i", 0.2778, 0.1014, 0.7217], ["H", "2i", 0.2888, 0.5987, 0.866], ["H", "2i", 0.3238, 0.3683, 0.0621], ["H", "2i", 0.4098, 0.5901, 0.1028], ["H", "2i", 0.438, 0.1203, 0.3724], ["H", "2i", 0.4788, 0.7955, 0.8177], ["H", "2i", 0.4791, 0.196, 0.6388], ["Zn", "2i", 0.0717, 0.2203, 0.1739], ["C", "2i", 0.0389, 0.3075, 0.6526], ["C", "2i", 0.0763, 0.834, 0.4699], ["C", "2i", 0.0765, 0.8672, 0.6152], ["C", "2i", 0.1471, 0.3813, 0.484], ["C", "2i", 0.1573, 0.4203, 0.6325], ["C", "2i", 0.1967, 0.0203, 0.7507], ["C", "2i", 0.2583, 0.4961, 0.4561], ["C", "2i", 0.2818, 0.5699, 0.7523], ["C", "2i", 0.3154, 0.5043, 0.1167], ["C", "2i", 0.3372, 0.56, 0.2779], ["C", "2i", 0.375, 0.6471, 0.5765], ["C", "2i", 0.3868, 0.6798, 0.7258], ["C", "2i", 0.451, 0.7175, 0.3923], ["C", "2i", 0.4718, 0.7598, 0.5397], ["O", "2i", 0.0819, 0.7412, 0.9727], ["O", "2i", 0.1906, 0.9175, 0.2412], ["O", "2i", 0.1911, 0.0549, 0.0765], ["O", "2i", 0.3844, 0.8746, 0.0933], ["S", "2i", 0.2178, 0.8967, 0.1012]], "relaxed_in": "r²SCAN+rVV10", "starting_structure": "a measured one from the Crystallography Open Database"}, "values": {"electron_mass_mₑ": 4.5, "electron_masses_by_direction_mₑ": {"at 4° from [110]": 2.4, "at 3° from [1−10]": 4.1, "normal to the ab plane": "over 50"}, "electron_density_of_states_mass_mₑ": 4.8, "effective_density_of_conduction_states_at_300_K_per_cm3": 2.6e+20, "conduction_bottom_at": "zone-boundary point k = (0.5, 0.5, −0.5)", "distance_to_the_next_conduction_band_eV": 0.11, "hole_mass_mₑ": 10, "hole_masses_by_direction_mₑ": {"along a": 3.8, "at 13° from the normal to the ab plane": "over 50", "at 15° from b": "over 50"}, "hole_density_of_states_mass_mₑ": 8.6, "effective_density_of_valence_states_at_300_K_per_cm3": 6.3e+20, "valence_top_at": "zone-boundary point k = (0, 0.5, 0)", "distance_to_the_next_valence_band_eV": 0.09}, "ground_state": {"method": "r²SCAN+rVV10", "program": "dft", "energy_above_hull_meV_per_atom": 182, "magnetic_order": "none"}, "notes_on_the_results": {"notes": ["Electrons, whose edge lies at the zone-boundary point k = (0.5, 0.5, −0.5): 2.37 mₑ at 4° from [110], 4.10 at 3° from [1−10] and 340 normal to the ab plane, with a harmonic mean of 4.49. Their density-of-states mass, with all bands and valleys, is 4.79 mₑ. At the edge's own wavevector, the next band lies 0.30 eV higher. Among the states within 0.1 eV of the edge, that vertical distance falls to about 0.11 eV.", "Holes, whose edge lies at the zone-boundary point k = (0, 0.5, 0): 3.77 mₑ along a, 59 at 13° from the normal to the ab plane and 140 at 15° from b, with a harmonic mean of 10.4. Their density-of-states mass, with all bands and valleys, is 8.58 mₑ. At the edge's own wavevector, the next band lies 0.21 eV lower. Among the states within 0.1 eV of the edge, that vertical distance falls to about 0.09 eV.", "The remaining notes are on the crystal's structure and ground state.", "Its volume ends 7% smaller than in the measured structure from which it began. The calculation leaves out thermal and zero-point expansion."], "on_the_method": {"known_error": "We have no test on crystals of molecules or on bands as narrow as its electrons' and holes', whose masses depend strongly on the functional, and whose real carriers often hop as small polarons."}}, "run_times": {"this_property": ["r²SCAN+rVV10 single point with band energies, 4 runs (68 atoms, 18 k-points): from 17 s (bands at 51 k-points) to 98 s (bands at 300 k-points) on 16 vCPUs, summing to 3.4 min.", "BoltzTraP2, band interpolation and Boltzmann transport (68 atoms, 9 bands, 311 irreducible k-points): 4 s on 4 vCPUs (AMD EPYC).", "Together these used 55 vCPU-minutes."]}}